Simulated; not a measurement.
{"formula": "CeMnInCl6", "space_group": "P-31c", "property": "effective masses", "method": {"name": "r²SCAN+U+rVV10 without spin–orbit coupling or phonons, as the bare bands' conductivity masses, averaged over each edge's carriers at 300 K", "program": "The DFT code and BoltzTraP2 26.3.1"}, "notes": ["A carrier's mass is the harmonic mean over directions.", "The distance to the next band is the least at one k-point, among the states within 0.1 eV of the edge.", "A density-of-states mass is that of one band with both spins which would hold as many carriers.", "Spin–orbit coupling on its heavy atoms can change the masses markedly.", "The moments are held in their order, which a real crystal may have lost at 300 K. Another order, even of nearly the same energy, can halve or double a heavy mass.", "Values are capped at 50 mₑ. A heavier mass is only rough, and the interpolation's noise can make it far too light.", "These masses can depend strongly on the U, and with the same U two codes differed by a quarter in one of our tests. Real carriers in such a crystal may hop as small polarons, which are left out.", "The remaining notes are on the crystal's structure and ground state.", "r²SCAN leaves the 4f electron of trivalent Ce at the Fermi level, which can make an insulator a metal. A partly filled 4f shell has several states in r²SCAN, and a calculation can end in one that is up to 0.1 eV per atom above the lowest.", "Beside the open 4f shell of trivalent Ce, Eu or Yb, the gap in r²SCAN+U+rVV10 usually opens at the 4f levels, and was 4 to 8 times too narrow in our tests on five oxides.", "r²SCAN+U+rVV10 can choose the wrong magnetic order, or give one to a crystal that really has none."], "caution": "Some of these results are doubtful; see the notes after them.", "values": {"electron_mass_mₑ": "over 50", "electron_masses_by_direction_mₑ": {"in the ab plane": "over 50", "along c": "over 50"}, "electron_density_of_states_mass_mₑ": 34, "effective_density_of_conduction_states_at_300_K_per_cm3": 5e+21, "conduction_bottom_at": "M", "distance_to_the_next_conduction_band_of_its_spin_eV": 0.0, "distance_to_the_conduction_bottom_of_the_other_spin_eV": 0.79, "hole_mass_mₑ": "over 50", "hole_masses_by_direction_mₑ": {"in the ab plane": "over 50", "along c": "over 50"}, "hole_density_of_states_mass_mₑ": 25, "effective_density_of_valence_states_at_300_K_per_cm3": 3.1e+21, "valence_top_at": "Γ", "distance_to_the_next_valence_band_of_its_spin_eV": 0.0, "distance_to_the_valence_top_of_the_other_spin_eV": 1.01}, "structure": {"cell": {"a": 6.938, "c": 13.064}, "sites": [["Ce", "2c", "1/3", "2/3", 0.25], ["Mn", "2d", "2/3", "1/3", 0.25], ["In", "2b", 0, 0, 0], ["Cl", "12i", 0.0237, 0.383, 0.6354]], "relaxed_in": "r²SCAN+U+rVV10 (U = 1.7 eV on Mn)", "starting_structure": "a calculated one from the Alexandria database"}, "ground_state": {"method": "r²SCAN+U+rVV10", "program": "dft", "energy_above_hull_meV_per_atom": 77, "magnetic_order": "ferromagnetic", "kind_of_order_is_decided_in_this_method": false}, "notes_on_the_results": {"notes": ["Electrons, whose edge lies at M: 350 mₑ in the ab plane and 500 along c, with a harmonic mean of 390. Their density-of-states mass, that of one band with both spins which would hold as many carriers as all their valleys do, is 34.1 mₑ. At the edge's own wavevector, the next band of its spin lies 0.01 eV higher. Among the states within 0.1 eV of the edge, that vertical distance falls to zero. The other spin's edge lies about 0.79 eV higher.", "The valence band comes within 0.02 eV of its top at M too.", "Holes, whose edge lies at Γ: 7800 mₑ in the ab plane and 2000 along c, with a harmonic mean of 3900. Their band comes within 0.02 eV of that edge at M, where the gap counts as direct. Their density-of-states mass, that of one band with both spins which would hold as many carriers as all their valleys do, is 24.7 mₑ. At the edge's own wavevector, the next band of its spin lies 0.01 eV lower. Among the states within 0.1 eV of the edge, that vertical distance falls to zero. The other spin's edge lies about 1.01 eV lower.", "HSE06 puts the conduction bottom at Γ, so the electrons' masses may differ from these.", "HSE06 puts the valence top at H, so the holes' masses may differ from these.", "The gap of these bands, 1.20 eV, is well under HSE06's, 3.63, but HSE06 can overstate the gaps of such compounds, so either may be the nearer.", "The conduction band may be cerium's 4f, which r²SCAN misplaces.", "A check of the slopes at some points suggests that the interpolation makes the electrons about 11% too heavy.", "The remaining notes are on the crystal's structure and ground state.", "The magnetic order is undecided, since the lowest states are too close to rank with confidence."], "on_the_method": {"known_error": "We have no test on magnets or on bands as narrow as its electrons' and holes', whose masses depend strongly on the functional and the U, and whose real carriers often hop as small polarons."}}, "run_times": {"this_property": ["r²SCAN+U+rVV10 single point with band energies, 4 runs (18 atoms, 96 k-points, spin-polarised): from 61 s (bands at 36 k-points) to 5.7 min (bands at 320 k-points) on 16 vCPUs (Intel Xeon), summing to 12 min.", "BoltzTraP2, band interpolation and Boltzmann transport (18 atoms, 8 bands, 24 irreducible k-points): 4 s on 4 vCPUs (Intel Xeon).", "Together these used 3.2 vCPU-hours."]}}